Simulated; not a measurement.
{"series": "ZnO with 4 X on cation sites, in a cell of 48 formula units, as a film at +3% strain", "what_changes": "the element X", "about": "These values are gathered from the members' own records, and the series may have further members that aren't given here. A pair of members is compared in the methods that have both. The methods disagree on it if two put it in opposite orders, each by more than any stated margin, and it's otherwise too close to tell if one is within that margin. Signs are counted likewise. A percentage is null where the mean size is within the margin. Agreement between methods doesn't show that they're right.", "quantities": [{"quantity": "the wurtzite phase's gap, in eV", "methods_and_checks": ["DFT, from structures that the learned potential PET-MAD proposed. Each semilocal functional has its own relaxations, and any other method is a single point on those of r²SCAN+rVV10. A film is a bulk cell, strained from its own composition's stress-free wurtzite phase. The gap counts a defect's level. The nearest checks against measurements follow. The HSE06 gap, against AlScN, AlBN, AlYN and ZnMgO films: 12% off on 13 values (mark 10%); the changes are 39% off; 7 of 8 go the right way. This missed our marks."], "members": [{"member": "Be", "r²SCAN+rVV10": 1.48, "r²SCAN": 1.52, "PBEsol": 0.98, "LDA": 1.09, "HSE06": 2.81}, {"member": "Ca", "r²SCAN+rVV10": 1.48, "r²SCAN": 1.52, "PBEsol": 1.0, "LDA": 1.1, "HSE06": 2.79}, {"member": "Cd", "r²SCAN+rVV10": 1.07, "r²SCAN": 1.12, "PBEsol": 0.6, "LDA": 0.68, "HSE06": 2.37}], "agreement": {"margin": 0.03, "all methods": {"on_each_member's_sign": {"agree": 3, "disagree": 0}, "on_each_pair's_order": {"agree": 2, "disagree": 0, "too_close_to_tell": 1}}, "r²SCAN against r²SCAN+rVV10": {"on_each_member's_sign": {"agree": 3, "disagree": 0}, "on_each_pair's_order": {"agree": 2, "disagree": 0, "too_close_to_tell": 1}, "mean_difference": 0.0433, "mean_absolute_difference_as_percent_of_the_mean_size": 3.2, "mean_absolute_difference_in_changes_between_members_as_percent_of_their_mean_size": 2.4}, "PBEsol against r²SCAN+rVV10": {"on_each_member's_sign": {"agree": 3, "disagree": 0}, "on_each_pair's_order": {"agree": 2, "disagree": 0, "too_close_to_tell": 1}, "mean_difference": -0.483, "mean_absolute_difference_as_percent_of_the_mean_size": 36.0, "mean_absolute_difference_in_changes_between_members_as_percent_of_their_mean_size": 7.3}, "LDA against r²SCAN+rVV10": {"on_each_member's_sign": {"agree": 3, "disagree": 0}, "on_each_pair's_order": {"agree": 2, "disagree": 0, "too_close_to_tell": 1}, "mean_difference": -0.387, "mean_absolute_difference_as_percent_of_the_mean_size": 28.8, "mean_absolute_difference_in_changes_between_members_as_percent_of_their_mean_size": 2.4}, "HSE06 against r²SCAN+rVV10": {"on_each_member's_sign": {"agree": 3, "disagree": 0}, "on_each_pair's_order": {"agree": 2, "disagree": 0, "too_close_to_tell": 1}, "mean_difference": 1.31, "mean_absolute_difference_as_percent_of_the_mean_size": 97.8, "mean_absolute_difference_in_changes_between_members_as_percent_of_their_mean_size": 7.3}}}, {"quantity": "the barrier to uniform reversal by the layered hexagonal structure, in meV per formula unit", "methods_and_checks": ["DFT, from structures that the learned potential PET-MAD proposed. Each semilocal functional has its own relaxations, and any other method is a single point on those of r²SCAN+rVV10. A film is a bulk cell, strained from its own composition's stress-free wurtzite phase. A barrier is its top over the starting state, so it leaves out the larger climb from any lower structure on the way. Barriers have no measured values. The nearest checks against measurements follow, for r²SCAN+rVV10. The steepest slope of a uniform reversal's energy against its polarisation, in stress-free cells, against alloy films' coercive fields: 4.0 times as large on 9 values (mark 50%). This missed our marks. In clamped AlScN it's 6 times. Films switch by nuclei and moving walls. That slope's relative changes, against those of coercive fields: the changes are 39% off; 12 of 14 go the right way. This met our marks."], "members": [{"member": "Be", "r²SCAN+rVV10": 126.9, "r²SCAN": 129.6, "PBEsol": 133.3, "LDA": 142.7, "HSE06": 155.1}, {"member": "Ca", "r²SCAN+rVV10": 92.0, "r²SCAN": 98.0, "PBEsol": 100.5, "LDA": 104.2, "HSE06": 128.5}, {"member": "Cd", "r²SCAN+rVV10": 105.9, "r²SCAN": 112.0, "PBEsol": 114.7, "LDA": 120.9, "HSE06": 145.5}], "agreement": {"margin": 2.0, "all methods": {"on_each_member's_sign": {"agree": 3, "disagree": 0}, "on_each_pair's_order": {"agree": 3, "disagree": 0}}, "r²SCAN against r²SCAN+rVV10": {"on_each_member's_sign": {"agree": 3, "disagree": 0}, "on_each_pair's_order": {"agree": 3, "disagree": 0}, "mean_difference": 4.93, "mean_absolute_difference_as_percent_of_the_mean_size": 4.6, "mean_absolute_difference_in_changes_between_members_as_percent_of_their_mean_size": 9.7}, "PBEsol against r²SCAN+rVV10": {"on_each_member's_sign": {"agree": 3, "disagree": 0}, "on_each_pair's_order": {"agree": 3, "disagree": 0}, "mean_difference": 7.9, "mean_absolute_difference_as_percent_of_the_mean_size": 7.3, "mean_absolute_difference_in_changes_between_members_as_percent_of_their_mean_size": 6.9}, "LDA against r²SCAN+rVV10": {"on_each_member's_sign": {"agree": 3, "disagree": 0}, "on_each_pair's_order": {"agree": 3, "disagree": 0}, "mean_difference": 14.3, "mean_absolute_difference_as_percent_of_the_mean_size": 13.2, "mean_absolute_difference_in_changes_between_members_as_percent_of_their_mean_size": 10.3}, "HSE06 against r²SCAN+rVV10": {"on_each_member's_sign": {"agree": 3, "disagree": 0}, "on_each_pair's_order": {"agree": 3, "disagree": 0}, "mean_difference": 34.8, "mean_absolute_difference_as_percent_of_the_mean_size": 32.1, "mean_absolute_difference_in_changes_between_members_as_percent_of_their_mean_size": 32.7}}}, {"quantity": "the barrier on the lowest free path found, in meV per formula unit", "methods_and_checks": ["DFT, from structures that the learned potential PET-MAD proposed. Each semilocal functional has its own relaxations, and any other method is a single point on those of r²SCAN+rVV10. A film is a bulk cell, strained from its own composition's stress-free wurtzite phase. A barrier is its top over the starting state, so it leaves out the larger climb from any lower structure on the way. On a free path the rows of atoms needn't reverse in step, so its barrier depends on the cell's size. The main method is r²SCAN+rVV10. The other methods have only the saddle that is highest in the main one. Barriers have no measured values. The nearest checks against measurements follow, for r²SCAN+rVV10. The steepest slope of a uniform reversal's energy against its polarisation, in stress-free cells, against alloy films' coercive fields: 4.0 times as large on 9 values (mark 50%). This missed our marks. In clamped AlScN it's 6 times. Films switch by nuclei and moving walls. That slope's relative changes, against those of coercive fields: the changes are 39% off; 12 of 14 go the right way. This met our marks."], "members": [{"member": "Be", "r²SCAN+rVV10": 48.8, "r²SCAN": 45.8, "PBEsol": 44.9, "LDA": 50.2, "HSE06": 46.2}, {"member": "Ca", "r²SCAN+rVV10": 40.9, "r²SCAN": 38.6, "PBEsol": 38.0, "LDA": 42.2, "HSE06": 40.5}, {"member": "Cd", "r²SCAN+rVV10": 48.0, "r²SCAN": 45.2, "PBEsol": 44.3, "LDA": 49.3, "HSE06": 46.9}], "agreement": {"margin": 2.0, "all methods": {"on_each_member's_sign": {"agree": 3, "disagree": 0}, "on_each_pair's_order": {"agree": 2, "disagree": 0, "too_close_to_tell": 1}}, "r²SCAN against r²SCAN+rVV10": {"on_each_member's_sign": {"agree": 3, "disagree": 0}, "on_each_pair's_order": {"agree": 2, "disagree": 0, "too_close_to_tell": 1}, "mean_difference": -2.7, "mean_absolute_difference_as_percent_of_the_mean_size": 5.9, "mean_absolute_difference_in_changes_between_members_as_percent_of_their_mean_size": 8.9}, "PBEsol against r²SCAN+rVV10": {"on_each_member's_sign": {"agree": 3, "disagree": 0}, "on_each_pair's_order": {"agree": 2, "disagree": 0, "too_close_to_tell": 1}, "mean_difference": -3.5, "mean_absolute_difference_as_percent_of_the_mean_size": 7.6, "mean_absolute_difference_in_changes_between_members_as_percent_of_their_mean_size": 12.7}, "LDA against r²SCAN+rVV10": {"on_each_member's_sign": {"agree": 3, "disagree": 0}, "on_each_pair's_order": {"agree": 2, "disagree": 0, "too_close_to_tell": 1}, "mean_difference": 1.33, "mean_absolute_difference_as_percent_of_the_mean_size": 2.9, "mean_absolute_difference_in_changes_between_members_as_percent_of_their_mean_size": 1.3}, "HSE06 against r²SCAN+rVV10": {"on_each_member's_sign": {"agree": 3, "disagree": 0}, "on_each_pair's_order": {"agree": 2, "disagree": 0, "too_close_to_tell": 1}, "mean_difference": -1.37, "mean_absolute_difference_as_percent_of_the_mean_size": 3.0, "mean_absolute_difference_in_changes_between_members_as_percent_of_their_mean_size": 27.8}}}, {"quantity": "the polarisation that reverses by the layered hexagonal structure, in μC/cm²", "methods_and_checks": ["DFT, from structures that the learned potential PET-MAD proposed. Each semilocal functional has its own relaxations, and any other method is a single point on those of r²SCAN+rVV10. A film is a bulk cell, strained from its own composition's stress-free wurtzite phase. The nearest checks against measurements follow, for r²SCAN+rVV10. The polarisation, against the remanent one of AlScN, AlBN, AlYN, AlGdN, GaScN and ZnMgO films: 7% off on 15 values (mark 10%); the changes are 37% off; 6 of 6 go the right way. This met our marks."], "members": [{"member": "Be", "r²SCAN+rVV10": 75.0, "r²SCAN": 75.1, "PBEsol": 76.0, "LDA": 77.8}, {"member": "Ca", "r²SCAN+rVV10": 66.2, "r²SCAN": 66.5, "PBEsol": 67.8, "LDA": 69.1}, {"member": "Cd", "r²SCAN+rVV10": 69.5, "r²SCAN": 69.8, "PBEsol": 70.9, "LDA": 72.5}], "agreement": {"margin": 0.3, "all methods": {"on_each_member's_sign": {"agree": 3, "disagree": 0}, "on_each_pair's_order": {"agree": 3, "disagree": 0}}, "r²SCAN against r²SCAN+rVV10": {"on_each_member's_sign": {"agree": 3, "disagree": 0}, "on_each_pair's_order": {"agree": 3, "disagree": 0}, "mean_difference": 0.233, "mean_absolute_difference_as_percent_of_the_mean_size": 0.3, "mean_absolute_difference_in_changes_between_members_as_percent_of_their_mean_size": 2.3}, "PBEsol against r²SCAN+rVV10": {"on_each_member's_sign": {"agree": 3, "disagree": 0}, "on_each_pair's_order": {"agree": 3, "disagree": 0}, "mean_difference": 1.33, "mean_absolute_difference_as_percent_of_the_mean_size": 1.9, "mean_absolute_difference_in_changes_between_members_as_percent_of_their_mean_size": 6.8}, "LDA against r²SCAN+rVV10": {"on_each_member's_sign": {"agree": 3, "disagree": 0}, "on_each_pair's_order": {"agree": 3, "disagree": 0}, "mean_difference": 2.9, "mean_absolute_difference_as_percent_of_the_mean_size": 4.1, "mean_absolute_difference_in_changes_between_members_as_percent_of_their_mean_size": 2.3}}}]}